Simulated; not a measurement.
{"formula": "Ta2Nb5Mo", "space_group": "I4/mmm", "property": "relaxed structure and formation energy", "method": {"name": "r²SCAN", "program": "dft", "known_error": "On alloys and other crystals with few anions or none in our tests, it missed measured formation enthalpies by 0.05 eV per atom and volumes by 1.5% on average. Its competing phases and elements may have used any of our builds. Put on one zero, their energies agreed within 0.13 meV per atom in nine of ten, but about one magnetic run in fifty ended in another state."}, "notes": ["A learned potential took the relaxation's first steps, and DFT finished it. No distortion of lower symmetry was looked for, except any that an order of spins or orbitals brings, so the crystal may be unstable against one.", "The values with spin–orbit coupling rest on a further run, with no atom moved. All the others leave it out.", "The hull is built from a list of measured and predicted phases of these elements, in the same method. Most of those were relaxed by a learned potential and then loosely by DFT, which in a few left the potential's cell as it was.", "In our tests the cohesive energies of 22 transition metals missed by 0.4 eV per atom on average, and a compound carries its elements' errors in proportion.", "The states at the Fermi level are averaged over about 0.1 eV.", "A label such as Nb1 counts that element's sites, in the structure's order.", "The formation energy is relative to bcc Ta, bcc Nb and bcc Mo.", "Our list of phases has no other structure of this formula, so none was compared."], "values": {"formation_energy_eV_per_atom": -0.031, "energy_above_hull_meV_per_atom": 28, "cohesive_energy_eV_per_atom": 6.74, "band_gap_eV": 0.0, "states_at_fermi_level_per_eV_per_atom": 1.21, "unenhanced_sommerfeld_coefficient_mJ_per_K2_per_mol_of_atoms": 2.84, "density_g_per_cm3": 10.84, "volume_Å3_per_atom": 17.67, "magnetic_order": "none", "formation_energy_with_spin_orbit_eV_per_atom": -0.033, "band_gap_with_spin_orbit_eV": 0.0, "states_at_fermi_level_with_spin_orbit_per_eV_per_atom": 1.23, "dimensions_of_bonding": 3, "is_polar": false, "nearest_neighbours_Å": {"Nb–Mo": 2.82, "Nb–Nb": 2.82, "Ta–Nb": 2.86}, "neighbours": {"Ta": "9 Nb (4 at 2.86, 4 at 2.87 and 1 at 3.28 Å), 4 Ta at 3.28 Å and 1 Mo at 3.30 Å", "Nb1": "8 Nb at 2.82 Å, 4 Mo at 3.28 Å and 2 Ta at 3.28 Å", "Nb2": "8 Nb (2 at 2.82 and 6 at 3.21 to 3.37 Å), 2 Mo at 2.82 Å and 4 Ta (2 at 2.86 and 2 at 2.87 Å)", "Mo": "12 Nb (8 at 2.82 and 4 at 3.28 Å) and 2 Ta at 3.30 Å"}, "lowest_mixture_of_other_formulas": [{"formula": "Nb", "share_of_atoms": 0.625}, {"formula": "Ta2Mo", "space_group": "I4/mmm", "share_of_atoms": 0.375, "formation_energy_eV_per_atom": -0.158, "structure_is_from": "Alexandria"}], "energy_above_that_mixture_meV_per_atom": 28}, "structure": {"cell": {"a": 4.635, "c": 13.159}, "sites": [["Ta", "4e", 0, 0, 0.2493], ["Nb", "2a", 0, 0, 0], ["Nb", "8g", 0, 0.5, 0.122], ["Mo", "2b", 0, 0, 0.5]], "relaxed_in": "r²SCAN", "before_relaxation": {"source": "a calculated one from the Alexandria database", "space_group": "I4/mmm", "cell": {"a": 4.647, "c": 13.229}, "sites": [["Ta", "4e", 0, 0, 0.2496], ["Nb", "2a", 0, 0, 0], ["Nb", "8g", 0, 0.5, 0.1225], ["Mo", "2b", 0, 0, 0.5]]}}, "notes_on_the_results": {"notes": ["The relaxed crystal is itself among the listed phases, one from Alexandria.", "No lower state came from starting with parallel or opposed spins."]}, "run_times": {"relaxation_and_ground_state": ["The learned potential PET-MAD, first guess at the structure, which DFT may not use (8 atoms): 14 s on 4 vCPUs (AMD EPYC).", "r²SCAN single point, 20 runs: from 6 s (8 atoms, 256 k-points, light settings) to 23 s (16 atoms, 128 k-points, spin-polarised, light settings) on 4 vCPUs (AMD EPYC), summing to 4.3 min.", "r²SCAN relaxation (8 atoms, 256 k-points, 6 steps): 15 s on 4 vCPUs (AMD EPYC).", "r²SCAN relaxation (8 atoms, 800 k-points, 4 steps): 10 s on 16 vCPUs (AMD EPYC).", "r²SCAN single point with band energies (8 atoms, 288 k-points, bands at 153 k-points): 20 s on 4 vCPUs (AMD EPYC).", "r²SCAN single point with density of states (8 atoms, 147 k-points, 1,176-point k-mesh for the density of states): 14 s on 4 vCPUs (AMD EPYC).", "r²SCAN+SOC single point with density of states (8 atoms, 147 k-points, 1,176-point k-mesh for the density of states): 17 s on 16 vCPUs (AMD EPYC).", "Together these used 28 vCPU-minutes."]}}